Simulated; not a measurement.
{"subject": "A step of wet etching: the Si–Si bond of Si(SiH₃)(OH)₂–SiH₃, attacked in water by HOCl, as an oxidant, with 3 further water molecules", "context": "The cluster is a free molecule that stands for one site of silicon, with no lattice to hold it. The etchant is met in hypochlorite baths. Clusters and etchants are crossed systematically, so this needn't be a workable etch, and one step's rate isn't a film's etch rate.", "cluster_smiles": "O[Si:1](O)([SiH3])[SiH3:2]", "etchant_smiles": "[OH:3][Cl:4]", "numbered_atoms": "1 is the centre, 2 leaves it, and 3 or an atom like it attacks, and parts from 4. Protons on N, O, S and halogens are free to move, so the names are of the starting forms.", "total_charge": 0, "method": {"search": "A learned potential (OrbMol-v2), with a correction for the solvent that we fitted to DFT, searched at random for the complexes, intermediates and saddles, with protons passing directly or by way of the other molecules. It kept only paths on which the named etchant breaks the named bond, though a water may bind the centre too, and which leave the cluster's other bonds whole. So an attack by another of the molecules, on another bond or on a capping group may be faster. Most of that search ran on a quicker network that we taught to copy the potential, which then refined the lowest. All structures are closed shells, so no path by way of radicals, or of the solid's own electrons and holes, was searched.", "structures_and_vibrations": "B3LYP-D4 in PySCF, in a C-PCM continuum of water with SMD's radii (but at least 2 Å for metals), then converged the lowest candidates, followed each saddle downhill to both its ends by relaxations in short steps, and gave the vibrations, by differences of its forces. Its basis is def2-SVP on H to F, and def2-TZVP on heavier atoms without the main groups' f functions, with diffuse functions on N, chalcogens and halogens. Every structure, vibration and energy here is from DFT or beyond. ", "energies": "Final energies are single points by PySCF, in the def2-TZVPD basis with density fitting, in SMD's continuum of water at 25 °C, with SMD18's radii for Br and I and at least 2 Å for each metal. Elements past Kr have def2's scalar-relativistic core potentials, and there is no other relativity, no spin–orbit coupling and no counterpoise correction. The second continuum is C-PCM, with 1.2 times the van der Waals radii (1.32 Å for H, and at least 2.4 Å for metals) and no surface tensions. The values in a vacuum are on the same structures. There most ions with two or more negative charges don't bind their last electrons, which only the basis holds in. CCSD(T) is a composite estimate of its basis limit in a vacuum, with ωB97M-V's solvation energy added: Hartree–Fock in quadruple zeta, MP2's correlation extrapolated from triple and quadruple zeta (both by PySCF), and Psi4's DLPNO-CCSD(T) less its local MP2 in triple zeta, with its normal cut-offs, but for a tight one on pairs and looser ones on triples. The bases are jun-cc-pV(n+d)Z for H, B to F and Al to Cl, cc-pwCVnZ for the d block, and aug-cc-pwCVnZ less its highest diffuse shell for the heavier p block, with core potentials from Cu on. The d block's outer cores and the heavier p block's d shells are correlated, and other cores are frozen. On 14 small reactions of ours, the local approximation was 0.014 eV (0.6% of their mean size) from canonical CCSD(T) on average, and at most 0.04 eV (3%), and bound every complex a little too weakly.", "charges_and_bond_orders": "Charges, Wiberg's bond orders (both in intrinsic atomic orbitals) and frontier levels are ωB97M-V's in SMD. Atoms are numbered by their lines in that point's own structure, and angles are in degrees.", "free_energies": "A free energy adds to each method's energy the zero-point and thermal terms of a rigid rotor and harmonic oscillator, with Grimme's free-rotor entropy for soft modes, at 1 mol/L. Each state is the lowest arrangement that was found for it, with no symmetry number or entropy of conformers, so values are for one bond. Changes of conformer and of hydrogen bonds, the moves of protons away from an intermediate's centre or within the reactants' and products' complexes, and a metal's uptake of water are all taken to be fast.", "barriers_and_rates": "The barrier is the largest rise in free energy along the path, from the separate reactants, their complex, or any intermediate that is reached before that rise's top. B3LYP-D4, with estimated thermal terms, judges which minima off the path are so reached. But where such a minimum seemed deep enough to raise the barrier, and its way in lay within about 30 kJ/mol of that top, ωB97M-V at 25 °C settles it for all methods. Every method's barrier is along the path that is lowest by ωB97M-V, which needn't be its own lowest. Rates are Eyring's, with no tunnelling or recrossing. The continuum is that of pure water at 25 °C at every temperature, which is a rough stand-in for a hot or concentrated bath, and its own entropy is counted in the energy. Bringing molecules together costs a gas's entropy here, so a barrier from the separate reactants probably grows too fast with temperature, by roughly 15 kJ/mol in 100 K, and these rates give no reliable activation energy."}, "known_errors": "These calculations missed their check against measurements, in every method. On 31 measured rates of molecules in water, ωB97M-V's barriers are 13 kJ/mol (17%) off on average, which is over a hundredfold in rate. It orders 49 of 53 clearly different pairs of molecules' rates rightly, but its differences are about as far off as the measured ones are large. Against 19 etch rates of Si, Ge and their compounds, each taken as one site's barrier, it's 27 kJ/mol (30%) off, and orders only 16 of 21 clear pairs rightly, so it doesn't predict selectivities. Its 22 activation energies are 30 kJ/mol (51%) too low on average. No molecule tested an oxidation, fluoride's attack on Si, or any bond of Si or Ge but Si–O, and nothing tested HfO₂, ZrO₂, a low-k film or any III–V compound but AlN. For Si–Si and Si–H bonds, ωB97M-V's barriers are 4 kJ/mol (5%) off on average against five etch rates of silicon, in baths with no oxidant. The products' complex is the lowest oxidised form that was found, which may lie further steps beyond the last saddle. The search sought only the transfer of the oxidant's O, and not of its Cl, which may be much faster. In our own tests, three new searches in place of the one, with an earlier and less thorough way of following them up, moved 102 barriers by 4 kJ/mol (6%) on average, 13 of them by over 10, and by at most 26. Converging and vibrating the structures again in a triple-zeta basis on every atom moved 21 smaller cases' barriers by 1.2 kJ/mol (1.4%) on average, and by at most 4. The forces leave out the grid's response. Adding it, on a finer grid, moved 34 structures' free energies by 0.3 kJ/mol on average (0.4% of a typical barrier), and by at most 3.", "separate_reactants": {"about": "The zero of every level is the cluster alone at 1 mol/L, and the etchant together with its waters at 1 mol/L, each in the continuum.", "cluster": {"centre": "Si2", "centre's_charge": 1.08, "centre's_neighbours": [{"atoms": "Si2–Si5", "group": "SiH₃, which leaves", "length_ang": 2.353, "bond_order": 0.93, "charge": 0.33}, {"atoms": "Si2–O1", "group": "OH", "length_ang": 1.664, "bond_order": 0.75, "charge": -0.91, "hydrogen_bonds_accepted": 0, "angle_from_the_leaving_atom": 111}, {"atoms": "Si2–O3", "group": "OH", "length_ang": 1.664, "bond_order": 0.75, "charge": -0.91, "hydrogen_bonds_accepted": 0, "angle_from_the_leaving_atom": 104}, {"atoms": "Si2–Si4", "group": "SiH₃", "length_ang": 2.353, "bond_order": 0.93, "charge": 0.33, "angle_from_the_leaving_atom": 115}], "highest_filled_eV": -9.265, "lowest_empty_eV": 0.773}, "etchant_with_its_waters": {"molecules": "HOCl + 3 H₂O", "highest_filled_eV": -10.397}}, "mechanism": "oxidation in one step", "lowest_path_found": [{"point": "the reactants' complex", "molecules": "Si₃H₈O₂ + HOCl + 3 H₂O", "free_energy_at_25_C_kJ_per_mol": {"ωB97M-V": 22.1, "PBE0-D3(BJ)": 17.6, "r²SCAN-D4": 17.2, "LC-ωPBE-D3(BJ)": 21.7, "CCSD(T)": 23.6, "ωB97M-V in C-PCM": 22.2}, "energy_without_thermal_terms_by_ωB97M-V_kJ_per_mol": -37.0, "centre": "Si2", "centre's_charge": 1.03, "centre's_neighbours": [{"atoms": "Si2–Si5", "group": "SiH₃, which leaves", "length_ang": 2.353, "bond_order": 0.94, "charge": 0.35}, {"atoms": "Si2–O1", "group": "OH", "length_ang": 1.664, "bond_order": 0.76, "charge": -0.89, "hydrogen_bonds_accepted": 1, "angle_from_the_leaving_atom": 105}, {"atoms": "Si2–O3", "group": "OH", "length_ang": 1.671, "bond_order": 0.74, "charge": -0.88, "hydrogen_bonds_accepted": 1, "angle_from_the_leaving_atom": 111}, {"atoms": "Si2–Si4", "group": "SiH₃", "length_ang": 2.353, "bond_order": 0.94, "charge": 0.35, "angle_from_the_leaving_atom": 116}]}, {"point": "saddle 1", "what": "Between the two ends of its descents, Si2–O6 forms, Si5–O6 forms, Si2–Si5 breaks, O6–Cl7 breaks, H21 moves from O6 to O8 and H24 moves from O8 to O10.", "unstable_mode_per_cm": "334i", "that_mode_mostly_changes": ["O10–H24", "O8–H24"], "free_energy_at_25_C_kJ_per_mol": {"ωB97M-V": 74.0, "PBE0-D3(BJ)": 67.3, "r²SCAN-D4": 54.1, "LC-ωPBE-D3(BJ)": 76.4, "CCSD(T)": 84.3, "ωB97M-V in C-PCM": 84.1}, "energy_without_thermal_terms_by_ωB97M-V_kJ_per_mol": 16.4, "centre": "Si2", "centre's_charge": 1.1, "centre's_neighbours": [{"atoms": "Si2–Si5", "group": "SiH₃, which leaves", "length_ang": 2.378, "bond_order": 0.86, "charge": 0.28}, {"atoms": "Si2–O1", "group": "OH", "length_ang": 1.701, "bond_order": 0.68, "charge": -0.86, "hydrogen_bonds_accepted": 1, "angle_from_the_leaving_atom": 121}, {"atoms": "Si2–O3", "group": "OH", "length_ang": 1.749, "bond_order": 0.57, "charge": -0.95, "hydrogen_bonds_accepted": 0, "angle_from_the_leaving_atom": 93}, {"atoms": "Si2–Si4", "group": "SiH₃", "length_ang": 2.365, "bond_order": 0.91, "charge": 0.3, "angle_from_the_leaving_atom": 119}, {"atoms": "Si2–O6", "group": "O(Cl)", "length_ang": 1.971, "bond_order": 0.39, "charge": -0.7, "hydrogen_bonds_accepted": 1, "angle_from_the_leaving_atom": 82}], "other_changing_bonds": [{"atoms": "Si5–O6", "length_ang": 2.862, "bond_order": 0.04}, {"atoms": "O6–Cl7", "length_ang": 1.742, "bond_order": 0.95}, {"atoms": "O6–H21", "length_ang": 1.575, "bond_order": 0.17}, {"atoms": "O8–H21", "length_ang": 1.023, "bond_order": 0.67}, {"atoms": "O8–H24", "length_ang": 1.16, "bond_order": 0.47}, {"atoms": "O10–H24", "length_ang": 1.261, "bond_order": 0.37}]}, {"point": "the products' complex", "molecules": "Si₃H₈O₃ + Cl⁻ + H₃O⁺ + 2 H₂O", "free_energy_at_25_C_kJ_per_mol": {"ωB97M-V": -464.3, "PBE0-D3(BJ)": -449.1, "r²SCAN-D4": -465.9, "LC-ωPBE-D3(BJ)": -455.7, "CCSD(T)": -461.7, "ωB97M-V in C-PCM": -464.0}, "energy_without_thermal_terms_by_ωB97M-V_kJ_per_mol": -534.5, "centre": "Si2", "centre's_charge": 1.53, "centre's_neighbours": [{"atoms": "Si2–Si5", "group": "SiH₃(O), which leaves", "length_ang": 3.171, "bond_order": 0, "charge": 1.03}, {"atoms": "Si2–O1", "group": "OH", "length_ang": 1.672, "bond_order": 0.68, "charge": -0.86, "hydrogen_bonds_accepted": 1}, {"atoms": "Si2–O3", "group": "OH", "length_ang": 1.633, "bond_order": 0.8, "charge": -0.92, "hydrogen_bonds_accepted": 0}, {"atoms": "Si2–Si4", "group": "SiH₃", "length_ang": 2.339, "bond_order": 0.91, "charge": 0.33}, {"atoms": "Si2–O6", "group": "O(Si)", "length_ang": 1.628, "bond_order": 0.73, "charge": -1.01, "hydrogen_bonds_accepted": 0}]}], "barrier": {"at_25_C_kJ_per_mol": {"ωB97M-V": 74.0, "PBE0-D3(BJ)": 67.3, "r²SCAN-D4": 54.1, "LC-ωPBE-D3(BJ)": 76.4, "CCSD(T)": 84.3, "ωB97M-V in C-PCM": 84.1}, "range_over_the_methods_kJ_per_mol": 30.2, "that_range_as_percent_of_ωB97M-V's_barrier": 41, "by_ωB97M-V_it_runs": "from the separate reactants to saddle 1", "its_parts_by_ωB97M-V_kJ_per_mol": {"energy_in_a_vacuum": 51.4, "the_continuum": -35.1, "zero_point_energy": 0.5, "thermal_enthalpy": -3.0, "minus_T_times_entropy": 60.1}, "the_same_rise_by_the_structures'_B3LYP-D4_kJ_per_mol": 72.7}, "rates": [{"celsius": 25, "barrier_by_ωB97M-V_kJ_per_mol": 74.0, "log10_of_the_rate_per_second_with_1_mol_per_L_of_etchant": {"ωB97M-V": -0.2, "PBE0-D3(BJ)": 1.0, "r²SCAN-D4": 3.3, "LC-ωPBE-D3(BJ)": -0.6, "CCSD(T)": -2.0, "ωB97M-V in C-PCM": -1.9}, "log10_of_the_dilute_rate_constant_from_the_separate_reactants_by_ωB97M-V_L_per_mol_s": -0.2}, {"celsius": 80, "barrier_by_ωB97M-V_kJ_per_mol": 85.3, "log10_of_the_rate_per_second_with_1_mol_per_L_of_etchant": {"ωB97M-V": 0.2, "PBE0-D3(BJ)": 1.2, "r²SCAN-D4": 3.2, "LC-ωPBE-D3(BJ)": -0.1, "CCSD(T)": -1.3, "ωB97M-V in C-PCM": -1.2}}], "another_path": {"mechanism": "oxidation in several steps", "points": ["the reactants' complex", {"point": "saddle 2", "what": "Between the two ends of its descents, Si2–O6 forms and H19 moves from O6 to O9.", "unstable_mode_per_cm": "327i", "that_mode_mostly_changes": ["O6–H19", "O9–H19"], "free_energy_at_25_C_kJ_per_mol": {"ωB97M-V": 65.1, "PBE0-D3(BJ)": 63.0, "r²SCAN-D4": 54.2, "LC-ωPBE-D3(BJ)": 67.1, "CCSD(T)": 73.0, "ωB97M-V in C-PCM": 68.0}, "energy_without_thermal_terms_by_ωB97M-V_kJ_per_mol": 13.8, "note": "By ωB97M-V, with the thermal terms, it lies under a neighbouring minimum, and so is no barrier from that side.", "centre": "Si2", "centre's_charge": 1.08, "centre's_neighbours": [{"atoms": "Si2–Si5", "group": "SiH₃, which leaves", "length_ang": 2.363, "bond_order": 0.9, "charge": 0.31}, {"atoms": "Si2–O1", "group": "OH", "length_ang": 1.727, "bond_order": 0.61, "charge": -0.95, "hydrogen_bonds_accepted": 0, "angle_from_the_leaving_atom": 98}, {"atoms": "Si2–O3", "group": "OH", "length_ang": 1.69, "bond_order": 0.7, "charge": -0.86, "hydrogen_bonds_accepted": 1, "angle_from_the_leaving_atom": 117}, {"atoms": "Si2–Si4", "group": "SiH₃", "length_ang": 2.358, "bond_order": 0.92, "charge": 0.31, "angle_from_the_leaving_atom": 120}, {"atoms": "Si2–O6", "group": "O(Cl)", "length_ang": 2.208, "bond_order": 0.25, "charge": -0.67, "hydrogen_bonds_accepted": 1, "angle_from_the_leaving_atom": 81}], "other_changing_bonds": [{"atoms": "O6–H19", "length_ang": 1.281, "bond_order": 0.36}, {"atoms": "O9–H19", "length_ang": 1.147, "bond_order": 0.49}], "other_imaginary_modes_counted_as_real_per_cm": ["91i"]}, {"point": "intermediate 1", "what": "an adduct", "molecules": "Si₃H₈O₃Cl⁻ + H₃O⁺ + 2 H₂O", "free_energy_at_25_C_kJ_per_mol": {"ωB97M-V": 70.4, "PBE0-D3(BJ)": 66.3, "r²SCAN-D4": 54.1, "LC-ωPBE-D3(BJ)": 75.8, "CCSD(T)": 76.9, "ωB97M-V in C-PCM": 76.7}, "energy_without_thermal_terms_by_ωB97M-V_kJ_per_mol": 10.5, "centre": "Si2", "centre's_charge": 1.11, "centre's_neighbours": [{"atoms": "Si2–Si5", "group": "SiH₃, which leaves", "length_ang": 2.38, "bond_order": 0.86, "charge": 0.29}, {"atoms": "Si2–O1", "group": "OH", "length_ang": 1.764, "bond_order": 0.56, "charge": -0.96, "hydrogen_bonds_accepted": 0, "angle_from_the_leaving_atom": 92}, {"atoms": "Si2–O3", "group": "OH", "length_ang": 1.703, "bond_order": 0.67, "charge": -0.86, "hydrogen_bonds_accepted": 1, "angle_from_the_leaving_atom": 120}, {"atoms": "Si2–Si4", "group": "SiH₃", "length_ang": 2.365, "bond_order": 0.9, "charge": 0.29, "angle_from_the_leaving_atom": 121}, {"atoms": "Si2–O6", "group": "O(Cl)", "length_ang": 1.92, "bond_order": 0.41, "charge": -0.69, "hydrogen_bonds_accepted": 1, "angle_from_the_leaving_atom": 82}]}, {"point": "saddle 3", "what": "Between the two ends of its descents, Si5–O6 forms, Si2–Si5 breaks and O6–Cl7 breaks.", "unstable_mode_per_cm": "285i", "that_mode_mostly_changes": ["O6–Cl7", "Si5–O6", "Si2–O6"], "free_energy_at_25_C_kJ_per_mol": {"ωB97M-V": 86.8, "PBE0-D3(BJ)": 73.7, "r²SCAN-D4": 48.4, "LC-ωPBE-D3(BJ)": 102.6, "CCSD(T)": 88.9, "ωB97M-V in C-PCM": 93.4}, "energy_without_thermal_terms_by_ωB97M-V_kJ_per_mol": 27.8, "centre": "Si2", "centre's_charge": 1.17, "centre's_neighbours": [{"atoms": "Si2–Si5", "group": "SiH₃, which leaves", "length_ang": 2.43, "bond_order": 0.75, "charge": 0.3}, {"atoms": "Si2–O1", "group": "OH", "length_ang": 1.753, "bond_order": 0.56, "charge": -0.95, "hydrogen_bonds_accepted": 0, "angle_from_the_leaving_atom": 89}, {"atoms": "Si2–O3", "group": "OH", "length_ang": 1.702, "bond_order": 0.67, "charge": -0.87, "hydrogen_bonds_accepted": 1, "angle_from_the_leaving_atom": 123}, {"atoms": "Si2–Si4", "group": "SiH₃", "length_ang": 2.362, "bond_order": 0.9, "charge": 0.28, "angle_from_the_leaving_atom": 121}, {"atoms": "Si2–O6", "group": "O(Cl)", "length_ang": 1.818, "bond_order": 0.5, "charge": -0.67, "hydrogen_bonds_accepted": 1, "angle_from_the_leaving_atom": 76}], "other_changing_bonds": [{"atoms": "Si5–O6", "length_ang": 2.668, "bond_order": 0.1}, {"atoms": "O6–Cl7", "length_ang": 1.855, "bond_order": 0.83}]}, "the products' complex"], "barrier_at_25_C_kJ_per_mol": {"ωB97M-V": 86.8, "PBE0-D3(BJ)": 73.7, "r²SCAN-D4": 54.2, "LC-ωPBE-D3(BJ)": 102.6, "CCSD(T)": 88.9, "ωB97M-V in C-PCM": 93.4}}, "net_reaction": {"about": "That bond's reaction with the neutral reagent, between separate molecules in the continuum with no explicit water, each at 1 mol/L but for water, which is pure. The path's own products may differ from these, as by taking up water. Against eight measured equilibria, ωB97M-V's net reactions are 28 kJ/mol (109%) too favourable for the four in which HF replaces a borate's OH, and 6 (47%) off on average for the rest.", "smiles": "OCl + O[Si](O)([SiH3])[SiH3] >> Cl + O[Si](O)([SiH3])O[SiH3]", "free_energy_at_25_C_kJ_per_mol": {"ωB97M-V": -461.3, "PBE0-D3(BJ)": -435.6, "r²SCAN-D4": -453.2, "LC-ωPBE-D3(BJ)": -453.5, "CCSD(T)": -465.5, "ωB97M-V in C-PCM": -466.6}, "energy_without_thermal_terms_by_ωB97M-V_kJ_per_mol": -466.3}, "other_saddles_or_held_points": {"about": "These are the structures' own B3LYP-D4 energies, with no thermal terms, above the reactants' complex. None is on the paths above.", "list": [{"between": ["the products' complex", "an adduct"], "is_a_saddle": true, "energy_kJ_per_mol": 40.4, "changing_bonds_ang": ["Si–Si 2.45", "O–H 1.03", "Si–O 2.45", "O–Cl 1.90", "O–H 1.55"]}, {"between": ["the reactants' complex", "an adduct"], "is_a_saddle": true, "energy_kJ_per_mol": 82.1, "changing_bonds_ang": ["Si–O 1.98", "O–H 1.26", "O–H 1.92", "O–H 1.16"]}]}, "starts_in_the_search": 7707, "series": ["Si–SiH₃, with OH or SiH₃ on the centre, in which what changes is the number of SiH₃ groups on the centre", "Si(SiH₃)–SiH₃, with H or OH on the centre, in which what changes is the number of OH groups on the centre", "Si(SiH₃)–SiH₃, with OH or F on the centre, in which what changes is the number of F groups on the centre", "M(OH)₂ with two M′H₃ groups, one of which leaves, in which what changes is the elements M and M′", "Si(SiH₃)(OH)₂–SiH₃ with each etchant"], "structures_ang": {"the separate cluster": ["O -1.272 -1.494 0.429", "Si -0.250 -0.180 0.429", "O -0.117 0.490 1.946", "Si -1.259 1.321 -1.077", "Si 1.951 -0.820 -0.104", "H -1.014 -2.288 0.924", "H -0.899 0.903 2.347", "H -2.605 1.724 -0.587", "H -0.422 2.542 -1.217", "H -1.409 0.693 -2.417", "H 2.867 0.349 -0.034", "H 1.998 -1.378 -1.482", "H 2.433 -1.861 0.844"], "the reactants' complex": ["O 0.882 0.283 0.974", "Si -0.318 -0.809 0.607", "O -0.936 -0.483 -0.911", "Si -2.157 -0.572 2.057", "Si 0.741 -2.910 0.638", "O 1.100 -0.353 -2.827", "Cl 0.919 1.043 -3.792", "O -1.777 2.203 -1.033", "O -0.013 2.799 0.983", "O 2.807 0.297 -1.005", "H 0.612 1.247 1.031", "H -0.301 -0.518 -1.665", "H -3.216 -1.559 1.718", "H -1.728 -0.803 3.462", "H -2.729 0.796 1.952", "H -0.235 -3.983 0.314", "H 1.318 -3.185 1.981", "H 1.838 -2.946 -0.367", "H 1.834 -0.108 -2.156", "H -2.706 2.269 -0.764", "H -1.589 1.238 -1.063", "H 0.646 3.435 0.665", "H -0.670 2.712 0.247", "H 2.220 0.308 -0.209", "H 3.459 -0.401 -0.836"], "saddle 1": ["O -0.196 0.957 1.378", "Si -1.166 0.354 0.118", "O -2.078 -0.559 1.298", "Si -2.990 1.655 -0.641", "Si -0.545 -1.588 -1.106", "O 0.042 1.213 -1.183", "Cl 0.095 2.952 -1.248", "O 2.556 0.569 -1.086", "O 1.338 -0.997 2.511", "O 2.981 -1.223 0.485", "H 0.508 1.558 1.096", "H -2.856 -1.015 0.946", "H -4.239 0.844 -0.534", "H -2.900 2.116 -2.054", "H -3.209 2.862 0.208", "H 0.481 -1.469 -2.178", "H -1.787 -2.104 -1.755", "H -0.083 -2.650 -0.168", "H 2.336 -1.191 1.266", "H 3.054 1.353 -0.797", "H 1.565 0.820 -1.117", "H 0.792 -1.786 2.652", "H 0.712 -0.302 2.189", "H 2.741 -0.288 -0.326", "H 2.848 -2.080 0.046"], "the products' complex": ["O -1.320 -0.031 1.257", "Si -1.102 -1.092 -0.018", "O 0.255 -1.981 0.171", "Si -2.901 -2.571 -0.226", "Si -0.562 0.253 -2.838", "O -0.987 -0.067 -1.278", "Cl 2.990 -0.580 0.064", "O 1.517 2.074 -0.722", "O 0.318 2.017 1.525", "O 2.196 0.802 2.750", "H -1.472 -0.404 2.140", "H 1.146 -1.540 0.149", "H -3.019 -3.419 0.989", "H -2.697 -3.448 -1.408", "H -4.164 -1.808 -0.404", "H -0.751 1.700 -3.083", "H 0.849 -0.129 -3.075", "H -1.440 -0.523 -3.747", "H 2.161 2.795 -0.801", "H 1.065 1.594 2.101", "H 2.057 1.253 -0.603", "H 0.755 2.127 0.593", "H -0.375 1.291 1.426", "H 2.566 0.317 1.970", "H 2.916 1.369 3.067"], "saddle 2": ["O -3.094 0.867 0.618", "Si -1.468 0.802 0.037", "O -0.804 0.634 1.582", "Si -1.358 2.912 -1.012", "Si -1.679 -1.156 -1.269", "O 0.635 0.579 -0.595", "Cl 1.767 1.754 -0.070", "O 0.558 -1.625 2.308", "O 1.628 -1.571 -0.067", "O 4.269 -1.460 -0.012", "H -3.778 1.058 -0.040", "H -1.462 0.798 2.276", "H -1.015 3.987 -0.039", "H -2.712 3.239 -1.547", "H -0.403 2.997 -2.148", "H -0.603 -1.439 -2.253", "H -2.958 -1.051 -2.027", "H -1.797 -2.338 -0.368", "H 1.191 -0.546 -0.341", "H 0.021 -0.817 2.110", "H -0.088 -2.336 2.443", "H 1.297 -1.728 0.875", "H 2.632 -1.526 -0.044", "H 4.645 -1.349 -0.900", "H 4.577 -0.685 0.484"], "intermediate 1": ["O 1.623 1.213 2.466", "Si 0.454 0.349 1.466", "O 0.066 1.793 0.650", "Si -0.916 -0.324 3.273", "Si 2.132 -1.102 0.607", "O -0.646 -0.586 0.201", "Cl -2.348 -0.216 0.135", "O 0.312 2.085 -2.019", "O -1.823 -1.165 -3.871", "O 0.051 -0.425 -2.256", "H 2.005 0.699 3.192", "H 0.469 2.564 1.077", "H -0.059 -0.609 4.462", "H -1.735 -1.546 3.036", "H -1.852 0.760 3.693", "H 3.127 -0.295 -0.159", "H 2.861 -1.684 1.772", "H 1.730 -2.242 -0.262", "H -0.243 -0.584 -1.283", "H 0.189 2.057 -1.030", "H -0.436 2.599 -2.361", "H -1.721 -2.089 -4.153", "H -2.696 -1.129 -3.445", "H 0.150 0.605 -2.305", "H -0.694 -0.725 -2.885"], "saddle 3": ["O 1.922 1.138 2.105", "Si 0.505 0.395 1.388", "O 0.129 1.833 0.558", "Si -0.682 0.022 3.396", "Si 1.933 -1.333 0.451", "O -0.620 -0.566 0.331", "Cl -2.432 -0.166 0.316", "O 0.182 1.987 -2.135", "O -2.276 -1.156 -3.610", "O -0.198 -0.504 -2.235", "H 2.351 0.628 2.807", "H 0.612 2.596 0.910", "H 0.265 -0.154 4.537", "H -1.561 -1.179 3.379", "H -1.541 1.190 3.750", "H 2.906 -0.662 -0.458", "H 2.703 -1.871 1.610", "H 1.375 -2.501 -0.280", "H -0.394 -0.621 -1.243", "H 0.188 2.010 -1.139", "H 1.071 2.264 -2.408", "H -3.093 -1.000 -3.109", "H -2.289 -2.104 -3.820", "H -0.028 0.518 -2.329", "H -1.028 -0.766 -2.772"]}, "run_times": ["search by a learned potential (OrbMol-v2) plus a model of solvation (25 atoms): 670 s on 32 vCPUs (Intel Xeon).", "convergence of saddles, with the descents to their ends, by B3LYP-D4 in C-PCM water, in PySCF, 6 runs (25 atoms): 342 to 1,744 s each on 8 vCPUs (AMD EPYC, Intel Xeon).", "relaxation of the lowest candidates by B3LYP-D4 in C-PCM water, in PySCF, 3 runs (25 atoms): 382 to 490 s each on 8 vCPUs (AMD EPYC, Intel Xeon).", "vibrations by B3LYP-D4 in C-PCM water, in PySCF, 7 runs (14 to 25 atoms): 86 to 1,018 s each on 16 vCPUs (AMD EPYC, Intel Xeon).", "def2-TZVPD single points in PySCF, in four functionals in SMD water, and in ωB97M-V also in C-PCM and a vacuum, 12 runs (2 to 25 atoms): 9 to 1,184 s each on 4 vCPUs (AMD EPYC, Intel Xeon).", "search by a learned potential (OrbMol-v2) plus a model of solvation, 3 runs (12 to 14 atoms): 25 to 254 s each on 16 vCPUs (AMD EPYC).", "relaxation of the lowest candidates by B3LYP-D4 in C-PCM water, in PySCF, 5 runs (2 to 14 atoms): 16 to 145 s each on 4 vCPUs (AMD EPYC).", "vibrations by B3LYP-D4 in C-PCM water, in PySCF, 4 runs (2 to 13 atoms): 7 to 368 s each on 4 vCPUs (AMD EPYC).", "search by a learned potential (OrbMol-v2) plus a model of solvation, 2 runs (2 to 3 atoms): 9 to 51 s each on 4 vCPUs (AMD EPYC)."]}